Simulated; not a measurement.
{"formula": "NaTlCaBr4", "space_group": "Imma", "property": "Bader charges", "method": {"name": "r²SCAN+rVV10, with Bader's analysis of the density", "program": "our DFT code", "known_error": "In our tests on over 100 crystals, our DFT code's and VASP's mean charges of an element differed by 0.01 e in the median, and by about 0.3 e at most, in perchlorates, where our DFT code's match a calculation with all the electrons."}, "notes": ["A Bader charge is not an oxidation state: in a salt it's usually smaller, and in an alloy it also counts how the atoms share the space.", "Our own script averages the atoms' charges, and gives any maximum of the density on a bond between two like atoms of a non-metal or metalloid to those atoms.", "The values leave out spin–orbit coupling.", "The remaining notes are on the crystal's structure and ground state.", "Without spin–orbit coupling, the gap in r²SCAN+rVV10 of a halide of Tl or Pb is typically about 10% too narrow.", "With spin–orbit coupling a gap in r²SCAN+rVV10 is usually too narrow, so it needn't be nearer the real one than the gap without."], "caution": "The crystal's structure or ground state is in some doubt; see the notes after the results.", "values": {"mean_charges_e": {"Na": 0.88, "Tl": 0.69, "Ca": 1.57, "Br": -0.78}, "mean_basin_volumes_Å3": {"Na": 10.5, "Tl": 33.0, "Ca": 13.9, "Br": 43.3}}, "structure": {"cell": {"a": 8.833, "b": 10.134, "c": 10.429}, "sites": [["Na", "4a", 0, 0, 0], ["Tl", "4e", 0, 0.25, 0.6934], ["Ca", "4c", 0.25, 0.25, 0.25], ["Br", "8h", 0, 0.0637, 0.2718], ["Br", "8i", 0.2067, 0.25, -0.0216]], "relaxed_in": "r²SCAN+rVV10", "starting_structure": "a calculated one from the Alexandria database"}, "ground_state": {"method": "r²SCAN+rVV10", "program": "our DFT code", "energy_above_hull_meV_per_atom": 61, "magnetic_order": "none"}, "notes_on_the_results": {"notes": ["The remaining notes are on the crystal's structure and ground state.", "The crystal's relaxation moved far from the starting structure."]}, "run_times": {"this_property": ["Our DFT code, r²SCAN+rVV10 single point with Bader charges (14 atoms, 96 k-points): 14 s on 16 vCPUs (Intel Xeon)."]}}